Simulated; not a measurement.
{"formula": "ZrCuSiP", "space_group": "P4/nmm", "property": "Seebeck coefficient against doping and temperature", "of": {"carriers": "electrons"}, "method": {"name": "Boltzmann equation at a constant relaxation time, on HSE06's bands with spin–orbit coupling, as our own script fitted them to its levels and r²SCAN's", "program": "The DFT code and BoltzTraP2 26.3.1", "known_error": "In our tests on five undoped semimetals at 300 K, it had the wrong sign in two, and missed the measured coefficients by 8 to 79 μV/K, while it gave another, Fe₂VAl, a false gap of about 1 eV. In later tests with the DFT code on ScAs and WSi₂, whose bands overlap by over 1 eV, it had the right signs, and missed their small coefficients by up to 7 μV/K. Our only test on a doped crystal whose bands overlap by over 0.1 eV in r²SCAN was Cu₃SbSe₄, which is really a semiconductor, and there it missed measured coefficients by up to 370 μV/K. Our checks add no k-points between the lines that a note describes, so a value can occasionally be off by several times what they show, above all where many bands cross near an edge, as in a supercell."}, "notes": ["Each mass is that of one parabolic band with as many electrons and the same conductivity or Seebeck coefficient. Those are of the electrons alone, and count the undoped crystal's own among them.", "The values without an axis are for grains of all orientations side by side.", "While one sign of carrier conducts, the coefficient depends on how the relaxation time changes with energy, and not on its length. The second set of values has scattering in proportion to the density of states, which in doped crystals missed measurements by more, nearly always falling short, and sometimes had the wrong sign. Among undoped semimetals it had the measured sign in CoSi, NbP, NbAs, TaAs and ScAs, but on r²SCAN's bands not in Fe₂VAl.", "Doping only moves the Fermi level in the static crystal's bands, which is crude at 10²¹ per cm³. Phonon drag and polarons are left out, and whether the crystal can be so doped or so heated isn't calculated."], "caution": "Some of these results are doubtful; see the notes after them.", "values": {"net_doping_per_cm3": [1e+18, 1e+19, 1e+20, 1e+21], "seebeck_coefficient_microvolt_per_K": {"300 K": [-4, -4, -4, -4], "600 K": [-10, -10, -10, -9], "900 K": [-14, -14, -14, -15]}, "seebeck_coefficient_with_scattering_by_density_of_states_microvolt_per_K": {"300 K": [7, 7, 7, 5], "600 K": [9, 10, 10, 11], "900 K": [11, 11, 12, 14]}, "seebeck_coefficient_by_axis_microvolt_per_K": {"a": {"300 K": [-5, -5, -5, -4], "600 K": [-11, -11, -11, -9], "900 K": [-16, -16, -16, -15]}, "c": {"300 K": [-1, -2, -2, -3], "600 K": [-3, -3, -4, -10], "900 K": [-5, -5, -6, -17]}}, "conductivity_over_relaxation_time_1e18_per_ohm_m_s": {"300 K": [240, 240, 240, 260], "600 K": [240, 240, 240, 260], "900 K": [240, 240, 240, 260]}, "conductivity_over_relaxation_time_by_axis_1e18_per_ohm_m_s": {"a": {"300 K": [310, 310, 310, 330], "600 K": [310, 310, 310, 330], "900 K": [300, 310, 310, 330]}, "c": {"300 K": [97, 97, 97, 100], "600 K": [97, 98, 98, 100], "900 K": [99, 99, 100, 100]}}, "undoped_seebeck_coefficient_microvolt_per_K": {"300 K": -4, "600 K": -10, "900 K": -14}, "undoped_seebeck_coefficient_with_scattering_by_density_of_states_microvolt_per_K": {"300 K": 7, "600 K": 9, "900 K": 11}, "undoped_seebeck_coefficient_by_axis_microvolt_per_K": {"a": {"300 K": -5, "600 K": -11, "900 K": -16}, "c": {"300 K": -1, "600 K": -3, "900 K": -5}}, "undoped_conductivity_over_relaxation_time_1e18_per_ohm_m_s": {"300 K": 240, "600 K": 240, "900 K": 240}, "undoped_conductivity_over_relaxation_time_by_axis_1e18_per_ohm_m_s": {"a": {"300 K": 310, "600 K": 310, "900 K": 300}, "c": {"300 K": 97, "600 K": 97, "900 K": 99}}, "undoped_carriers_of_each_sign_per_cm3": {"300 K": 6.1e+20, "600 K": 6.5e+20, "900 K": 7.2e+20}, "fermi_level_above_the_conduction_band_bottom_eV": {"300 K": [0.31, 0.31, 0.32, 0.43], "600 K": [0.3, 0.3, 0.31, 0.42], "900 K": [0.29, 0.3, 0.31, 0.41]}, "conductivity_mass_in_electron_masses": {"300 K": [0.13, 0.13, 0.14, 0.2], "600 K": [0.14, 0.14, 0.15, 0.21], "900 K": [0.16, 0.16, 0.16, 0.22]}, "seebeck_mass_in_electron_masses": {"300 K": [0.55, 0.55, 0.56, 0.66], "600 K": [0.62, 0.62, 0.63, 0.69], "900 K": [0.69, 0.69, 0.69, 0.74]}, "highest_power_factor_over_relaxation_time_1e10_W_per_m_K2_s": {"300 K": null, "600 K": 2.5, "900 K": 6.0}, "doping_at_that_power_factor_per_cm3": {"300 K": null, "600 K": 1e+17, "900 K": 1e+21}, "seebeck_coefficient_at_that_power_factor_microvolt_per_K": {"300 K": null, "600 K": -10, "900 K": -15}, "overlap_of_these_bands_eV": 0.77}, "structure": {"origin_choice": 2, "cell": {"a": 3.578, "c": 9.511}, "sites": [["Zr", "2c", 0.25, 0.25, 0.2713], ["Cu", "2a", 0.75, 0.25, 0], ["Si", "2b", 0.75, 0.25, 0.5], ["P", "2c", 0.25, 0.25, 0.831]], "relaxed_in": "r²SCAN", "starting_structure": "a calculated one from the Materials Project"}, "ground_state": {"method": "r²SCAN", "program": "dft", "energy_above_hull_meV_per_atom": 18, "magnetic_order": "none"}, "notes_on_the_results": {"notes": ["The bands are r²SCAN's, corrected by a fit to HSE06's own levels at 56 k-points. Near the edges the fit misses a point that is left out of it by about 4 meV, on average.", "The bands have an overlap of 0.77 eV. A narrow gap or an overlap can change much with the method, and these results with it. HSE06 was made self-consistent on a thin k-mesh, which can widen a narrow gap by about 0.05 eV.", "Within 0.3 eV of their bottom, the conduction bands have minima at a point near k = (0.33, 0.14, 0) (8 valleys), at a point near k = (0.48, 0, 0.5) (4 valleys, 0.09 eV higher), at a point near k = (0.47, 0, 0.12) (8 valleys, 0.10 eV higher), at a point near k = (0.47, 0, 0) (4 valleys, 0.11 eV higher) and further off at other points. Here k is in the reciprocal axes of the conventional cell. Valleys with a barrier of under 15 meV between them count as one. Where two bands cross, the interpolation can make the crossing look like a valley.", "The sums count the calculated bands' states within 1.2 eV of the band edges, with BoltzTraP2's limit on the Fermi function's argument (fd._FD_XMAX) set to 60. For the second set, our script finds the mean squared velocity at each energy in bins of 0.005 meV, on up to eight randomly shifted k-meshes.", "BoltzTraP2 interpolated the bands from 2,737 k-points that symmetry leaves distinct, and misses further points in and around the overlap by about 5 meV. The crystal's lattice planes lie up to 9.5 Å apart, so each k-point near a band edge was put on a line of 16 across the zone, at right angles to those planes. As a check, the sums were repeated with lines of half as many, and with a Fourier series that is smoother from one line to the next, and on a coarser mesh of the interpolated bands, each time with other random shifts. That changes the given tables of Seebeck coefficients and conductivities by 2% or less, with a coefficient's size taken as at least 86 μV/K and at most 500. Any that it changes by over 5%, or doesn't give, is null, as is an axis's coefficient wherever its conductivity is. So is any mass or power factor that rests on one, or itself changes by over 10%, or whose best doping isn't settled.", "If the real crystal has a gap, even HSE06 may leave it too narrow or closed, since the structure was relaxed without one, which can move the bonds that set it.", "The undoped crystal's own electrons and holes change the coefficient by 10 μV/K or more up to 10²¹ per cm³ at 300 K, up to 10²¹ at 600 K and up to 10²¹ at 900 K, and the second set's often at heavier doping and lower temperature too. Those values hang on the overlap, and on giving electrons and holes the same relaxation time.", "The undoped values hang on the overlap, and the coefficient above all on the assumption that electrons and holes have the same relaxation time. At 300, 600 and 900 K the two sets disagree even in its sign, so the bands alone don't settle it.", "The highest power factor is sought among the dopings of 10¹⁷ to 10²¹ per cm³ that give the coefficient the carriers' own sign, and leave the Fermi level within 0.5 eV of the overlap. At 600 and 900 K it is still rising at one of those limits. At 600 and 900 K its coefficient is under 100 μV/K in size, so the carriers' own conduction of heat would leave a poor thermoelectric."]}, "run_times": {"this_property": ["r²SCAN+SOC single point with band energies, 24 runs (8 atoms, 384 k-points): from 11 s (bands at 8 k-points) to 2.2 min (bands at 155 k-points) on 16 vCPUs, summing to 22 min.", "Gaussian-process model of a hybrid's correction to the bands, 3 runs: 2 s each on 4 vCPUs (Intel Xeon), summing to 6 s.", "HSE06+SOC single point with band energies, 2 runs (8 atoms, 36 k-points, light settings): 5.4 min (bands at 20 k-points) and 7.8 min (bands at 26 k-points) on 16 vCPUs (AMD EPYC).", "BoltzTraP2, band interpolation and Boltzmann transport, 4 runs (8 atoms, 7 bands): from 1.7 min to 3.6 min (both of those: 2,737 irreducible k-points) on 4 vCPUs (Intel Xeon), summing to 10 min.", "BoltzTraP2, band interpolation and search for valleys (8 atoms, 7 bands, 731 irreducible k-points): 35 s on 4 vCPUs (Intel Xeon).", "Together these used 10 vCPU-hours."]}}